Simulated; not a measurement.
{"formula": "Cs2NaC6N9", "space_group": "P6_3/m", "property": "orbital make-up of the electronic states", "method": {"name": "r²SCAN, with Löwdin's projections of the states", "program": "our DFT code", "known_error": "In our tests on 61 crystals, our DFT code and VASP agreed within 0.05 eV on a centre and 1 point on a share nine times in ten, but another choice of orbitals often changes a share by 10 to 60% of itself, and typically moves a centre by 0.1 eV, or by 0.3 for an early metal's d and 0.7 for a metal's p."}, "notes": ["Our DFT code projects the states on free atoms' orbitals, made orthogonal by Löwdin's method, and our own script averages over energy, so counts and shares are approximate.", "A shell's centre is the mean energy of the middle 80% of its filled states, over all its element's atoms, and its marks are the means around their 10% and 90% points. Its count includes its share of the bonds, so a formally empty shell has one too.", "What a shell has below the lowest energy that is counted, as in the 2s bands of N, O and F, is left out, so its count can be short.", "Energies are from the valence-band top, and states are counted down to −12 eV, or −17 for Cs 5p. A shell may have gaps between its marks, so its centre is a mean and needn't be a level. Weight in a distant band can pull a mark far out, and the centre too.", "The shares of the highest filled and the lowest empty state are means over any states that are degenerate with them. Those within 0.3 eV can differ, since a flatter band nearby can outweigh that state.", "The empty d shell of Cs isn't projected on, so the other atoms' shares take in part of that weight.", "These states are calculated without spin–orbit coupling, which would split Cs 5p.", "The remaining notes are on the crystal's structure and ground state.", "The gap in r²SCAN is typically 20 to 30% too narrow, by our tests."], "caution": "Some of these results are doubtful; see the notes after them.", "structure": {"cell": {"a": 7.01, "c": 14.721}, "sites": [["Cs", "4f", "1/3", "2/3", 0.0716], ["Na", "2b", 0, 0, 0], ["C", "12i", 0.1442, 0.3403, 0.6726], ["N", "6h", 0.357, 0.2907, 0.25], ["N", "12i", 0.13, 0.8025, 0.5984]], "relaxed_in": "r²SCAN", "starting_structure": "a calculated one from the Materials Project"}, "values": {"filled_shells": {"Cs 5p": {"electrons_per_atom": 6.0, "centre_eV": -6.64, "lower_mark_eV": -6.8, "upper_mark_eV": -5.6}, "C 2p": {"electrons_per_atom": 2.2, "centre_eV": -4.44, "lower_mark_eV": -9.8, "upper_mark_eV": -2.2}, "N 2p": {"electrons_per_atom": 3.8, "centre_eV": -3.03, "lower_mark_eV": -8.0, "upper_mark_eV": -0.3}}, "shares_within_0.3_eV_of_the_valence_band_top_percent": {"N 2p": 97, "C 2p": 2, "the rest": 1}, "shares_within_0.3_eV_of_the_conduction_band_bottom_percent": {"C 2p": 14, "N 2p": 13, "the rest": 72}, "shares_of_the_highest_filled_state_percent": {"N 2p": 97, "C 2p": 2, "the rest": 1}, "shares_of_the_lowest_empty_state_percent": {"C 2p": 11, "N 2p": 11, "the rest": 78}}, "ground_state": {"method": "r²SCAN", "program": "our DFT code", "energy_above_hull_meV_per_atom": 118, "magnetic_order": "none"}, "notes_on_the_results": {"notes": ["The highest energy at which Cs 5p holds most of the states is −6.41 eV, and the next band begins 0.60 eV above that.", "The rest of the states lies in shells that aren't named, such as most elements' outer s, or in no orbital, as between the atoms. At the conduction-band bottom it is so large that the named shells are a poor description. Most metals' empty p shells aren't projected on, so their neighbours' counts and shares take in part of that weight."]}, "run_times": {"this_property": ["Our DFT code, r²SCAN single point with density of states (36 atoms, 48 k-points, 324-point k-mesh for the density of states): 35 s on 16 vCPUs (AMD EPYC)."]}}